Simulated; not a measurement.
{"formula": "Cu4ScSe4", "space_group": "I-42m", "property": "relaxed structure and formation energy", "method": {"name": "r²SCAN", "program": "dft", "known_error": "On compounds other than oxides and halides in our tests, it missed measured formation enthalpies by 0.06 eV per atom and volumes by 1.6% on average. Its competing phases and elements may have used any of our builds. Put on one zero, their energies agreed within 0.13 meV per atom in nine of ten, but about one magnetic run in fifty ended in another state."}, "notes": ["A learned potential took the relaxation's first steps, and DFT finished it. No distortion of lower symmetry was looked for, except any that an order of spins or orbitals brings, so the crystal may be unstable against one.", "The hull is built from a list of measured and predicted phases of these elements, in the same method. Most of those were relaxed by a learned potential and then loosely by DFT, which in a few left the potential's cell as it was.", "In our tests the cohesive energies of 22 transition metals missed by 0.4 eV per atom on average, and a compound carries its elements' errors in proportion.", "The states at the Fermi level are averaged over about 0.1 eV.", "A label such as Cu1 counts that element's sites, in the structure's order.", "The formation energy is relative to fcc Cu, hcp Sc (ferromagnetic in r²SCAN, unlike the real metal; the moments lower that metal by about 40 meV per Sc atom) and trigonal Se.", "Our list of phases has no other structure of this formula, so none was compared."], "values": {"formation_energy_eV_per_atom": -0.597, "energy_above_hull_meV_per_atom": 85, "cohesive_energy_eV_per_atom": 3.9, "band_gap_eV": 0.0, "states_at_fermi_level_per_eV_per_atom": 0.54, "unenhanced_sommerfeld_coefficient_mJ_per_K2_per_mol_of_atoms": 1.28, "density_g_per_cm3": 5.58, "volume_Å3_per_atom": 20.34, "magnetic_order": "none", "dimensions_of_bonding": 3, "is_polar": false, "nearest_neighbours_Å": {"Cu–Se": 2.41, "Sc–Se": 2.53}, "neighbours": {"Cu1": "4 Se at 2.48 Å and 2 Sc at 2.83 Å [CuSe₄ tetrahedron]", "Cu2": "4 Se (2 at 2.41 and 2 at 2.47 Å) and 1 Sc at 2.80 Å [CuSe₄ tetrahedron, angles 107 to 114°]", "Sc": "4 Se at 2.53 Å and 6 Cu (2 at 2.80 and 4 at 2.83 Å) [ScSe₄ tetrahedron]", "Se": "4 Cu (1 at 2.41, 1 at 2.47 and 2 at 2.48 Å) and 1 Sc at 2.53 Å"}, "shortest_distances_of_other_pairs_Å": {"Cu–Cu": 3.99}, "lowest_mixture_of_other_formulas": [{"formula": "Cu3Se2", "space_group": "P-42_1m", "share_of_atoms": 0.556, "formation_energy_eV_per_atom": -0.191, "structure_is_from": "the Materials Project"}, {"formula": "CuScSe2", "space_group": "C2/m", "share_of_atoms": 0.444, "formation_energy_eV_per_atom": -1.293, "structure_is_from": "the Materials Project"}], "energy_above_that_mixture_meV_per_atom": 85}, "structure": {"cell": {"a": 5.667, "c": 11.398}, "sites": [["Cu", "4c", 0, 0.5, 0], ["Cu", "4e", 0, 0, 0.2459], ["Sc", "2a", 0, 0, 0], ["Se", "8i", 0.2418, 0.2418, 0.3718]], "relaxed_in": "r²SCAN", "before_relaxation": {"source": "a calculated one from the Alexandria database", "space_group": "I-42m", "cell": {"a": 5.714, "c": 11.514}, "sites": [["Cu", "4c", 0, 0.5, 0], ["Cu", "4e", 0, 0, 0.2449], ["Sc", "2a", 0, 0, 0], ["Se", "8i", 0.242, 0.242, 0.372]]}}, "notes_on_the_results": {"notes": ["Through its 4 Se, Cu1 shares edges with 2 Sc, and corners with 12 Cu (Cu–Se–Cu 107 to 112°). Through its 4 Se, Cu2 shares an edge with 1 Sc, and corners with 12 Cu (Cu–Se–Cu 107 to 112°) and 2 Sc. Through its 4 Se, Sc shares edges with 6 Cu, and corners with 4 Cu.", "No lower state came from starting with parallel or opposed spins."]}, "run_times": {"relaxation_and_ground_state": ["The learned potential PET-MAD, first guess at the structure, which DFT may not use (9 atoms): 15 s on 4 vCPUs (AMD EPYC).", "r²SCAN single point, 10 runs: from 10 s (9 atoms, 200 k-points, spin-polarised, light settings) to 45 s (18 atoms, 100 k-points, spin-polarised, light settings) on 4 vCPUs (AMD EPYC), summing to 3.9 min.", "r²SCAN single point (9 atoms, 200 k-points, spin-polarised, light settings): 13 s on 16 vCPUs (AMD EPYC).", "r²SCAN relaxation (9 atoms, 200 k-points, 5 steps): 25 s on 4 vCPUs (AMD EPYC).", "r²SCAN single point with band energies (9 atoms, 245 k-points, bands at 105 k-points): 38 s on 4 vCPUs (AMD EPYC).", "Together these used 24 vCPU-minutes."]}}